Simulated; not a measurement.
{"conductor": "TaN (rock salt)", "space_group": "Fm-3m (225)", "shape": "a free-standing (111) film with both faces ending in Ta", "atoms_in_the_bare_cut's_repeat": "Ta12N11", "nominal_thickness_nm_at_r²SCAN's_lattice": 2.92, "series": ["The (111) films of TaN (rock salt) with both faces ending in Ta", "Conductors' bare films of about 3 nm in thickness"], "about": "The ballistic conductance counts the channels that are open along the current, with the atoms at rest. It's the most that this perfect periodic structure could pass, with ideal contacts, and isn't a resistivity: a real line conducts far less once it's longer than a mean free path, and roughness can scatter its surface's states most.", "method": "Plane-wave PAW DFT in VASP, in r²SCAN, PBEsol, RPBE and PBEsol+SOC, at 450 eV, with the datasets N and Ta_pv, about 15 Å of vacuum and no dipole correction. The structure is r²SCAN's, and in PBEsol and RPBE it's scaled evenly to that method's own bulk volume, without being relaxed again. PBEsol+SOC adds spin–orbit coupling to PBEsol's converged potential, without further self-consistency. The self-consistent run, which gives the work function, has a Gaussian smearing of 0.06 eV, and k-points that span 60 Å or more. In its fixed potential we took the bands and their slopes at 91 k-points in r²SCAN. Our own script then continued each level linearly across its cell of that mesh, found the chemical potential at 300 K, and averaged the number of open channels over the electrons' energies. The bulk's values are calculated likewise, along the same direction. The nominal thickness is that of a layer that holds the conductor's atoms at the bulk's mean volume for an atom. The excess energy is at 0 K, over as much of the bulk crystal as its atoms make, with the rest as Ta metal. That is a lower bound, as the conductor may form a richer compound before it can stand beside that element. 1 fΩ m² is 10⁻¹⁵ Ω m², and one quantum is 77.5 µS.", "structure_found_by": "It's a flat cut through the crystal. It keeps r²SCAN's bulk lattice along its plane, in the shortest repeat. PBEsol relaxed all its atoms, both as cut and from a shaken start with no symmetry. The shaken one ended no lower, to within 8 meV, so r²SCAN then relaxed the other. Longer repeats and other packings weren't searched, so it needn't be the lowest form, and a real film might reconstruct or break up. r²SCAN's relaxation has 0.1 eV of smearing, and k-points that span 40 Å or more. With those it also tried a start with parallel moments and one with mixed signs. No moment of 0.1 μB stayed that lowers the cell by 3 meV, so the final runs start with no spin.", "tests": "Our sums gave free electrons' exact conductance within 1% in one, two and three dimensions, but they can miscount at a node or a small gap, usually upwards, unless the mesh there is very fine. Several metals' bulk conductances are within about 1% of those that a second code, our DFT code, gave by another method, and CoSi's and CuAl2's within 3%. A finer mesh moved most tested bulks' by at most about 1%. In seven films, of Cu, Ru, Mo, NiAl, MoP, CoSi and NbAs, a cutoff of 600 eV, 5 Å more vacuum, denser k-points or a finer mesh for the bands moved r²SCAN's conductance by at most 1.1%, its excess energy by 0.4% and its work function by 0.03 eV (0.7%). ", "lab_check": "The conductance hasn't been checked against measurements. The work functions missed our check, on 24 clean faces of ten elements, in films of 1.5 nm or more, against Derry, Kern and Worth's recommended values (as arXiv:1902.07811 quotes them). On average r²SCAN's were 0.28 eV (5.9%) off, PBEsol's 0.20 eV (4.2%) and RPBE's 0.41 eV (8.7%), mostly too low, where our mark was 5%. Their changes between faces were 38 to 43% off, against a mark of 35%, though about 89% had the right sign.", "results": {"r²SCAN": {"ballistic_conductance_along": {"[10-1]": {"in_quanta_of_2e2_over_h_per_nm_of_width": 35.4, "per_area_of_the_cross_section_per_fOhm_m2": 0.94, "the_bulk's_per_fOhm_m2": 1.65, "over_the_bulk's": 0.571, "quanta_with_the_chemical_potential_shifted_by_eV": {"-0.2": 35.5, "-0.1": 34.6, "+0.1": 35.4, "+0.2": 37.9}, "conductivity_over_the_bulk's_if_all_states_had_one_lifetime": 0.396}, "[1-21]": {"in_quanta_of_2e2_over_h_per_nm_of_width": 34.8, "per_area_of_the_cross_section_per_fOhm_m2": 0.923, "the_bulk's_per_fOhm_m2": 1.65, "over_the_bulk's": 0.558, "quanta_with_the_chemical_potential_shifted_by_eV": {"-0.2": 34.9, "-0.1": 34.1, "+0.1": 34.7, "+0.2": 37.2}, "conductivity_over_the_bulk's_if_all_states_had_one_lifetime": 0.396}}, "density_of_states_at_the_chemical_potential_per_eV_and_atom_of_the_conductor": 0.373, "the_bulk's_density_of_states": 0.388, "work_function_eV": 4.98, "excess_energy_eV_per_atom": 0.113, "excess_energy_per_nominal_surface_J_m2": 2.49}, "PBEsol": {"lengths_scaled_by": 0.9947, "ballistic_conductance_along": {"[10-1]": {"in_quanta_of_2e2_over_h_per_nm_of_width": 35.6, "per_area_of_the_cross_section_per_fOhm_m2": 0.949, "the_bulk's_per_fOhm_m2": 1.67, "over_the_bulk's": 0.569, "quanta_with_the_chemical_potential_shifted_by_eV": {"-0.2": 35.9, "-0.1": 35.0, "+0.1": 35.7, "+0.2": 38.6}, "conductivity_over_the_bulk's_if_all_states_had_one_lifetime": 0.387}, "[1-21]": {"in_quanta_of_2e2_over_h_per_nm_of_width": 35.0, "per_area_of_the_cross_section_per_fOhm_m2": 0.932, "the_bulk's_per_fOhm_m2": 1.68, "over_the_bulk's": 0.556, "quanta_with_the_chemical_potential_shifted_by_eV": {"-0.2": 35.3, "-0.1": 34.4, "+0.1": 34.9, "+0.2": 37.7}, "conductivity_over_the_bulk's_if_all_states_had_one_lifetime": 0.387}}, "density_of_states_at_the_chemical_potential_per_eV_and_atom_of_the_conductor": 0.38, "the_bulk's_density_of_states": 0.391, "work_function_eV": 5.03, "excess_energy_eV_per_atom": 0.119, "excess_energy_per_nominal_surface_J_m2": 2.65}, "RPBE": {"lengths_scaled_by": 1.0086, "ballistic_conductance_along": {"[10-1]": {"in_quanta_of_2e2_over_h_per_nm_of_width": 34.9, "per_area_of_the_cross_section_per_fOhm_m2": 0.918, "the_bulk's_per_fOhm_m2": 1.62, "over_the_bulk's": 0.568, "quanta_with_the_chemical_potential_shifted_by_eV": {"-0.2": 35.1, "-0.1": 34.3, "+0.1": 35.1, "+0.2": 38.2}, "conductivity_over_the_bulk's_if_all_states_had_one_lifetime": 0.386}, "[1-21]": {"in_quanta_of_2e2_over_h_per_nm_of_width": 34.4, "per_area_of_the_cross_section_per_fOhm_m2": 0.904, "the_bulk's_per_fOhm_m2": 1.62, "over_the_bulk's": 0.557, "quanta_with_the_chemical_potential_shifted_by_eV": {"-0.2": 34.5, "-0.1": 33.8, "+0.1": 34.4, "+0.2": 37.3}, "conductivity_over_the_bulk's_if_all_states_had_one_lifetime": 0.386}}, "density_of_states_at_the_chemical_potential_per_eV_and_atom_of_the_conductor": 0.403, "the_bulk's_density_of_states": 0.413, "work_function_eV": 4.79, "excess_energy_eV_per_atom": 0.103, "excess_energy_per_nominal_surface_J_m2": 2.23}, "PBEsol+SOC": {"lengths_scaled_by": 0.9947, "ballistic_conductance_along": {"[10-1]": {"in_quanta_of_2e2_over_h_per_nm_of_width": 32.8, "per_area_of_the_cross_section_per_fOhm_m2": 0.874, "the_bulk's_per_fOhm_m2": 1.58, "over_the_bulk's": 0.555, "quanta_with_the_chemical_potential_shifted_by_eV": {"-0.2": 32.7, "-0.1": 32.7, "+0.1": 33.4, "+0.2": 35.5}, "conductivity_over_the_bulk's_if_all_states_had_one_lifetime": 0.364}, "[1-21]": {"in_quanta_of_2e2_over_h_per_nm_of_width": 32.1, "per_area_of_the_cross_section_per_fOhm_m2": 0.857, "the_bulk's_per_fOhm_m2": 1.59, "over_the_bulk's": 0.54, "quanta_with_the_chemical_potential_shifted_by_eV": {"-0.2": 31.9, "-0.1": 32.1, "+0.1": 32.7, "+0.2": 34.7}, "conductivity_over_the_bulk's_if_all_states_had_one_lifetime": 0.364}}, "density_of_states_at_the_chemical_potential_per_eV_and_atom_of_the_conductor": 0.381, "the_bulk's_density_of_states": 0.39}}, "agreement_on_the_conductance_per_area": {"[10-1]": {"range_across_methods_as_percent_of_their_mean": 8, "it_is": "below the bulk's in every method"}, "[1-21]": {"range_across_methods_as_percent_of_their_mean": 8, "it_is": "below the bulk's in every method"}}, "inside_the_film": {"about": "In r²SCAN. The shares of the conductance along [10-1] weigh each state by its projections on the atoms' spheres, which favour d orbitals.", "layers": 23, "spacings_of_the_top_layers_in_the_bulk_and_here_A": [[1.27, 1.185], [1.27, 1.24], [1.27, 1.276]], "percent_of_the_conductance_by_layer_from_the_top": [["Ta", 5.9], ["N", 1.4], ["Ta", 6.2], ["N", 1.3], ["Ta", 7.8], ["N", 1.3], ["Ta", 7.5], ["N", 1.3], ["Ta", 7.4], ["N", 1.4], ["Ta", 7.6], ["N", 1.4], ["Ta", 7.6], ["N", 1.4], ["Ta", 7.4], ["N", 1.3], ["Ta", 7.5], ["N", 1.3], ["Ta", 7.8], ["N", 1.3], ["Ta", 6.2], ["N", 1.4], ["Ta", 5.9]], "surface_states": {"about": "States with over three quarters of their weight within 5 Å of the outermost atoms. We haven't tested which of them are topological.", "percent_of_the_conductance": 0, "percent_of_the_atoms_that_lie_there": 35}}, "structure_in_r²SCAN": {"repeat_A": [[3.111, 0.0, 0.0], [1.5555, 2.6942, 0.0]], "currents'_directions": {"[10-1]": [1.0, 0.0, 0.0], "[1-21]": [0.0, -1.0, 0.0]}, "atoms_A": [["Ta", 3.111, 1.796, 7.517], ["N", 0.0, 0.0, 8.703], ["Ta", 1.556, 0.898, 9.943], ["N", 3.111, 1.796, 11.219], ["Ta", 0.0, 0.0, 12.536], ["N", 1.556, 0.898, 13.838], ["Ta", 3.111, 1.796, 15.115], ["N", 0.0, 0.0, 16.365], ["Ta", 1.556, 0.898, 17.624], ["N", 3.111, 1.796, 18.9], ["Ta", 0.0, 0.0, 20.175], ["N", 1.556, 0.898, 21.45], ["Ta", 3.111, 1.796, 22.725], ["N", 0.0, 0.0, 24.0], ["Ta", 1.556, 0.898, 25.276], ["N", 3.111, 1.796, 26.535], ["Ta", 0.0, 0.0, 27.785], ["N", 1.556, 0.898, 29.062], ["Ta", 3.111, 1.796, 30.364], ["N", 0.0, 0.0, 31.681], ["Ta", 1.556, 0.898, 32.957], ["N", 3.111, 1.796, 34.197], ["Ta", 0.0, 0.0, 35.383]]}, "run_times": ["r²SCAN relaxation of a bulk crystal, in VASP, 4 runs (1 to 2 atoms): 11 to 34 s each on 16 vCPUs (AMD EPYC, Intel Xeon).", "r²SCAN bands of a bulk crystal, in VASP (2 atoms): 285 s on 16 vCPUs (Intel Xeon).", "PBEsol relaxation of a bulk crystal, in VASP, 4 runs (1 to 2 atoms): 5 to 42 s each on 16 vCPUs (AMD EPYC, Intel Xeon).", "PBEsol bands of a bulk crystal, in VASP (2 atoms): 101 s on 16 vCPUs (Intel Xeon).", "RPBE relaxation of a bulk crystal, in VASP, 4 runs (1 to 2 atoms): 8 to 23 s each on 16 vCPUs (AMD EPYC).", "RPBE bands of a bulk crystal, in VASP (2 atoms): 81 s on 16 vCPUs (AMD EPYC).", "PBEsol bands with spin–orbit coupling of a bulk crystal, in VASP (2 atoms): 402 s on 16 vCPUs (Intel Xeon).", "PBEsol relaxation of a film, in VASP, 2 runs (23 atoms): 585 to 3,621 s each on 16 vCPUs (AMD EPYC).", "r²SCAN relaxation of a film, in VASP (23 atoms): 3,288 s on 16 vCPUs (AMD EPYC).", "r²SCAN single point of a film, in VASP, 2 runs (23 atoms): 2,535 to 3,360 s each on 16 vCPUs (AMD EPYC).", "r²SCAN bands of a film, in VASP (23 atoms): 4,493 s on 16 vCPUs (AMD EPYC).", "r²SCAN single point of a bulk crystal, in VASP, 2 runs (1 to 2 atoms): 65 to 90 s each on 16 vCPUs (Intel Xeon).", "PBEsol bands of a film, in VASP (23 atoms): 979 s on 16 vCPUs (AMD EPYC).", "PBEsol single point of a bulk crystal, in VASP, 2 runs (1 to 2 atoms): 13 to 24 s each on 16 vCPUs (AMD EPYC).", "RPBE bands of a film, in VASP (23 atoms): 1,047 s on 16 vCPUs (AMD EPYC).", "RPBE single point of a bulk crystal, in VASP, 2 runs (1 to 2 atoms): 8 to 29 s each on 16 vCPUs (AMD EPYC).", "PBEsol bands with spin–orbit coupling of a film, in VASP (23 atoms): 3,004 s on 16 vCPUs (AMD EPYC)."]}